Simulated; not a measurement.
{"formula": "C2H7GdO8S", "space_group": "P-1", "property": "band gap", "method": {"name": "HSE06, without phonons or spin–orbit coupling", "program": "dft"}, "notes": ["The least direct gap is taken within one spin.", "HSE06's band edges were sought on its k-mesh, at points where the ground state's bands lie at or near their edges, and where its own levels pointed to a narrower gap. So a place that symmetry doesn't fix is usually taken from those bands, and is only rough.", "HSE06 with spin–orbit coupling isn't set up here for magnets.", "Coordinates of k are in the reciprocal axes of the conventional cell.", "The remaining notes are on the crystal's structure and ground state.", "r²SCAN+rVV10 can choose the wrong magnetic order, or give one to a crystal that really has none."], "caution": "The crystal's structure or ground state is in some doubt; see the notes after the results.", "values": {"band_gap_eV": 6.77, "gap_type": "indirect, but nearly direct", "valence_top_at": "near k = (0.28, 0.21, −0.62)", "conduction_bottom_at": "Γ", "least_direct_gap_eV": 6.8, "least_direct_gap_at": "near k = (0.33, 0, −0.17)", "band_gap_with_spin_orbit_eV": null}, "structure": {"cell": {"a": 6.693, "b": 6.812, "c": 8.557, "alpha": 111.68, "beta": 89.84, "gamma": 107.18}, "sites": [["Gd", "2i", 0.1185, 0.3524, 0.1323], ["H", "2i", 0.0724, 0.9794, 0.7109], ["H", "2i", 0.1155, 0.2038, 0.4268], ["H", "2i", 0.1759, 0.6812, 0.5069], ["H", "2i", 0.4036, 0.6842, 0.4486], ["H", "2i", 0.485, 0.1864, 0.2804], ["H", "2i", 0.4139, 1.0285, 0.8381], ["H", "2i", 0.4531, 0.9486, 0.3354], ["C", "2i", 0.2614, 0.8852, 0.1147], ["C", "2i", 0.4574, 0.0085, 0.2336], ["O", "2i", 0.0032, 0.1811, 0.3411], ["O", "2i", 0.1624, 0.5278, 0.7368], ["O", "2i", 0.1722, 0.6804, 0.0809], ["O", "2i", 0.1811, 0.9801, 0.0401], ["O", "2i", 0.21, 0.2594, 0.8457], ["O", "2i", 0.2524, 0.6254, 0.4119], ["O", "2i", 0.3166, 0.2498, 0.5743], ["O", "2i", 0.4885, 0.4487, 0.1681], ["S", "2i", 0.3005, 0.3986, 0.7473]], "relaxed_in": "r²SCAN+rVV10", "starting_structure": "a measured one from the Crystallography Open Database"}, "ground_state": {"method": "r²SCAN+rVV10", "program": "dft", "energy_above_hull_meV_per_atom": 31, "band_gap_eV": 4.75, "magnetic_order": "ferromagnetic", "kind_of_order_is_decided_in_this_method": false}, "notes_on_the_results": {"notes": ["Both edges belong to the majority spin.", "The remaining notes are on the crystal's structure and ground state.", "The magnetic order is undecided, since the lowest states are too close to rank with confidence."], "on_the_method": {"known_error": "In our tests on 19 crystals other than halides to which it gave over 6 eV, HSE06 missed the measured gap, mostly an edge of absorption, by 0.65 eV on average, and was usually too narrow."}}, "run_times": {"this_property": ["HSE06 single point with band energies (38 atoms, 18 k-points, bands at 9 k-points, spin-polarised): 70 s on 16 vCPUs (AMD EPYC)."]}}